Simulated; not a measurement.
{"formula": "CoNi5As", "space_group": "P4/mmm", "property": "magnetocrystalline anisotropy and orbital moments", "method": {"name": "r²SCAN with spin–orbit coupling, in the projected form, by second variation, summed by tetrahedra", "program": "dft", "known_error": "On 20 ferromagnetic metals in our tests, given their measured structures and orders, it had the measured easy direction for 16 and the anisotropy constant within a factor of two for 10, but another order can reverse its sign. r²SCAN has no unique form for spins that can tilt. On 60 random magnets with small cells, in the DFT code but with smearing, older PAW data and coarser k-meshes, the spin–orbit part in its multicollinear form, which we trust less, differed from the projected form's by a median of 21%, and had the other sign for 6. In the projected form, second variation came within 10% of self-consistent runs for 56 of the 58 of those that had both."}, "notes": ["The anisotropy is for 0 K, and includes the dipolar energy. We haven't tested the orbital moments against measurements.", "The remaining notes are on the crystal's structure and ground state.", "r²SCAN puts the magnetic metals Cr, Fe and Co too low in energy beside many of their compounds, so one that has been made can seem unstable, most of all where that element is among its competing phases.", "r²SCAN can give a metal moments that are too large, or that the real one lacks, and can choose the wrong order."], "structure": {"cell": {"a": 3.552, "c": 6.506}, "sites": [["Co", "1a", 0, 0, 0], ["Ni", "1c", 0.5, 0.5, 0], ["Ni", "4i", 0, 0.5, 0.2656], ["As", "1d", 0.5, 0.5, 0.5]], "relaxed_in": "r²SCAN", "starting_structure": "a calculated one from the Alexandria database"}, "values": {"anisotropy_constant_MJ_per_m3": 0.89, "anisotropy_energy_meV_per_magnetic_atom": 0.23, "easy_axis": "c", "direction_is_clear_of_the_k_point_error": true, "orbital_moments_μB": {"spins along c": {"Co": 0.093, "Ni1": 0.06, "Ni2": 0.024}, "spins along a": {"Co": 0.083, "Ni1": 0.04, "Ni2": 0.023}}}, "ground_state": {"method": "r²SCAN", "program": "dft", "energy_above_hull_meV_per_atom": 65, "magnetic_order": "antiferromagnetic"}, "notes_on_the_results": {"notes": ["In the calculated order, spins are parallel out to 5.62 Å, and opposed in all of the Co–Co pairs at 6.51 Å and in all of the Ni1–Ni1 pairs at 6.51 Å. That leaves out the Ni atoms with smaller moments. An element's sites are numbered as they come in the structure. The real crystal's pattern can be another.", "Spin–orbit coupling is added to the collinear state by second variation. In r²SCAN the spin moments within atomic spheres are Co ±2.19, Ni1 ±0.60, Ni2 ±0.43 μB. The magnetic atoms are taken to be those of Co and Ni1.", "The easy axis is c. Spins at right angles to it, along a, cost 0.227 meV per magnetic atom more, so K = 0.89 MJ/m³, to within about 0.11 from the k-points and how they are summed.", "In meV per magnetic atom, the energy along a less that along c is made of +0.218 from spin–orbit coupling in second variation with smearing, +0.059 from removing the smearing and −0.050 from the dipolar fields between the atoms (without a sample's shape). Half the change in each element's spin–orbit energy is Co +0.029, Ni +0.183, As +0.002. That splits what two elements cause together equally between them, and would add up to the first part if second order were exact.", "Orbital moments are means over a site's atoms, projected on orthogonalised (Löwdin) atomic orbitals, in second variation, and positive where parallel to the atom's spin.", "The dipolar part is summed over the spin density of the run without spin–orbit coupling. It leaves out each atom's field on itself, taking an atom to be all the points that lie nearest to it.", "In its projected form, r²SCAN sees the spin density only along the direction that is being tested, so a tilt of the spins away from that direction has no exchange field.", "The finest k-mesh has 9,801 points. The directions' energies are summed on it by tetrahedra, which have no smearing but converge more slowly with the k-mesh. The density, the spin and orbital moments and the elements' shares have a Gaussian smearing of 0.1 eV. The PAW data and the cutoff, of 561 eV, are the defaults of the DFT code."]}, "run_times": {"this_property": ["r²SCAN single point (14 atoms, 363 k-points, spin-polarised): 41 s on 8 vCPUs (Intel Xeon).", "NumPy and SciPy, dipolar sum over the spin density: 9 s on 8 vCPUs (Intel Xeon).", "r²SCAN single point with force-theorem magnetic anisotropy, continued from the converged state, 2 runs (14 atoms, 363 k-points, spin-polarised): 14 min (2,904-point k-mesh for the non-self-consistent bands) and 24 min (9,801-point k-mesh for the non-self-consistent bands) on 8 vCPUs (Intel Xeon).", "Together these used 5.1 vCPU-hours."]}}